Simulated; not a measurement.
{"formula": "Na4Ga3Ge3O12Cl", "space_group": "P-43n", "property": "orbital make-up of the electronic states", "method": {"name": "r²SCAN, with Löwdin's projections of the states", "program": "our DFT code", "known_error": "In our tests on 61 crystals, our DFT code and VASP agreed within 0.05 eV on a centre and 1 point on a share nine times in ten, but another choice of orbitals often changes a share by 10 to 60% of itself, and typically moves a centre by 0.1 eV, or by 0.3 for an early metal's d and 0.7 for a metal's p."}, "notes": ["Our DFT code projects the states on free atoms' orbitals, made orthogonal by Löwdin's method, and our own script averages over energy, so counts and shares are approximate.", "A shell's centre is the mean energy of the middle 80% of its filled states, over all its element's atoms, and its marks are the means around their 10% and 90% points. Its count includes its share of the bonds, so a formally empty shell has one too.", "What a shell has below the lowest energy that is counted, as in the 2s bands of N, O and F, is left out, so its count can be short.", "Energies are from the valence-band top, and states are counted down to −12 eV, or −17 for Ga 4s and Ge 4s. A shell may have gaps between its marks, so its centre is a mean and needn't be a level. Weight in a distant band can pull a mark far out, and the centre too.", "The shares of the highest filled and the lowest empty state are means over any states that are degenerate with them. Those within 0.3 eV can differ, since a flatter band nearby can outweigh that state.", "The remaining notes are on the crystal's structure and ground state.", "The gap in r²SCAN is typically 20 to 30% too narrow, by our tests."], "caution": "Some of these results are doubtful; see the notes after them.", "structure": {"cell": {"a": 9.115}, "sites": [["Na", "8e", 0.1694, 0.1694, 0.1694], ["Ga", "6c", 0.25, 0.5, 0], ["Ge", "6d", 0.25, 0, 0.5], ["O", "24i", 0.0826, 0.3618, 0.6454], ["Cl", "2a", 0, 0, 0]], "relaxed_in": "r²SCAN", "starting_structure": "a calculated one from the Materials Cloud three-dimensional crystals database, as copied in the data set Massive Atomic Diversity"}, "values": {"filled_shells": {"Ga 4s": {"electrons_per_atom": 0.5, "centre_eV": -5.21, "lower_mark_eV": -6.9, "upper_mark_eV": -2.8}, "Ga 4p": {"electrons_per_atom": 0.8, "centre_eV": -2.75, "lower_mark_eV": -5.3, "upper_mark_eV": -1.0}, "Ge 4s": {"electrons_per_atom": 0.5, "centre_eV": -6.35, "lower_mark_eV": -8.1, "upper_mark_eV": -4.4}, "Ge 4p": {"electrons_per_atom": 1.0, "centre_eV": -3.21, "lower_mark_eV": -5.8, "upper_mark_eV": -1.4}, "O 2p": {"electrons_per_atom": 5.1, "centre_eV": -1.52, "lower_mark_eV": -4.8, "upper_mark_eV": -0.2}, "Cl 3p": {"electrons_per_atom": 5.8, "centre_eV": -0.36, "lower_mark_eV": -0.6, "upper_mark_eV": -0.2}}, "shares_within_0.3_eV_of_the_valence_band_top_percent": {"O 2p": 85, "Cl 3p": 13, "the rest": 2}, "shares_within_0.3_eV_of_the_conduction_band_bottom_percent": {"Ga 4s": 15, "Ge 4s": 12, "O 2p": 10, "Ga 4p": 1, "the rest": 62}, "shares_of_the_highest_filled_state_percent": {"O 2p": 98, "the rest": 2}, "shares_of_the_lowest_empty_state_percent": {"Ga 4s": 15, "Ge 4s": 12, "O 2p": 8, "the rest": 66}}, "ground_state": {"method": "r²SCAN", "program": "our DFT code", "energy_above_hull_meV_per_atom": 0, "magnetic_order": "none"}, "notes_on_the_results": {"notes": ["The rest of the states lies in shells that aren't named, such as most elements' outer s, or in no orbital, as between the atoms. At the conduction-band bottom it is so large that the named shells are a poor description. Most metals' empty p shells aren't projected on, so their neighbours' counts and shares take in part of that weight."]}, "run_times": {"this_property": ["Our DFT code, r²SCAN single point with density of states (46 atoms, 3×3×3 k-mesh, 6×6×6 k-mesh for the density of states): 85 s on 16 vCPUs (AMD EPYC)."]}}